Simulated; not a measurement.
{"formula": "Cs2TlAlF6", "space_group": "Fm-3m", "property": "orbital make-up of the electronic states", "method": {"name": "r²SCAN, with Löwdin's projections of the states", "program": "our DFT code", "known_error": "In our tests on 61 crystals, our DFT code and VASP agreed within 0.05 eV on a centre and 1 point on a share nine times in ten, but another choice of orbitals often changes a share by 10 to 60% of itself, and typically moves a centre by 0.1 eV, or by 0.3 for an early metal's d and 0.7 for a metal's p."}, "notes": ["Our DFT code projects the states on free atoms' orbitals, made orthogonal by Löwdin's method, and our own script averages over energy, so counts and shares are approximate.", "A shell's centre is the mean energy of the middle 80% of its filled states, over all its element's atoms, and its marks are the means around their 10% and 90% points. Its count includes its share of the bonds, so a formally empty shell has one too.", "What a shell has below the lowest energy that is counted, as in the 2s bands of N, O and F, is left out, so its count can be short.", "Energies are from the valence-band top, and states are counted down to −12 eV, or −17 for Cs 5p and Tl 6s. A shell may have gaps between its marks, so its centre is a mean and needn't be a level. Weight in a distant band can pull a mark far out, and the centre too.", "The shares of the highest filled and the lowest empty state are means over any states that are degenerate with them. Those within 0.3 eV can differ, since a flatter band nearby can outweigh that state.", "The rest of the states lies in shells that aren't named, such as most elements' outer s, or in no orbital, as between the atoms. Most metals' empty p shells aren't projected on, so their neighbours' counts and shares take in part of that weight.", "The empty d shell of Cs isn't projected on, so the other atoms' shares take in part of that weight.", "These states are calculated without spin–orbit coupling, which would split Cs 5p and Tl 6p.", "The remaining notes are on the crystal's structure and ground state.", "Without spin–orbit coupling, the gap in r²SCAN of a halide of Tl or Pb is typically about 10% too narrow.", "With spin–orbit coupling a gap in r²SCAN is usually too narrow, so it needn't be nearer the real one than the gap without."], "structure": {"cell": {"a": 9.043}, "sites": [["Cs", "8c", 0.25, 0.25, 0.25], ["Tl", "4a", 0, 0, 0], ["Al", "4b", 0.5, 0.5, 0.5], ["F", "24e", 0.2985, 0, 0]], "relaxed_in": "r²SCAN", "starting_structure": "a calculated one from the Materials Project"}, "values": {"filled_shells": {"Cs 5p": {"electrons_per_atom": 5.9, "centre_eV": -5.68, "lower_mark_eV": -5.9, "upper_mark_eV": -4.5}, "Tl 6s": {"electrons_per_atom": 1.8, "centre_eV": -1.57, "lower_mark_eV": -5.0, "upper_mark_eV": 0.0}, "Tl 6p": {"electrons_per_atom": 0.5, "centre_eV": -3.83, "lower_mark_eV": -5.8, "upper_mark_eV": -1.8}, "Al 3p": {"electrons_per_atom": 0.5, "centre_eV": -3.68, "lower_mark_eV": -5.6, "upper_mark_eV": -2.0}, "F 2p": {"electrons_per_atom": 5.7, "centre_eV": -2.2, "lower_mark_eV": -4.2, "upper_mark_eV": -1.1}}, "shares_within_0.3_eV_of_the_valence_band_top_percent": {"Tl 6s": 53, "F 2p": 43, "Al 3p": 1, "the rest": 4}, "shares_within_0.3_eV_of_the_conduction_band_bottom_percent": {"Tl 6p": 71, "F 2p": 4, "Al 3p": 1, "the rest": 23}, "shares_of_the_highest_filled_state_percent": {"Tl 6s": 55, "F 2p": 42, "the rest": 2}, "shares_of_the_lowest_empty_state_percent": {"Tl 6p": 71, "F 2p": 4, "Al 3p": 1, "Tl 6s": 1, "the rest": 23}}, "ground_state": {"method": "r²SCAN", "program": "our DFT code", "energy_above_hull_meV_per_atom": 0, "magnetic_order": "none"}, "notes_on_the_results": {"notes": ["The highest energy at which Cs 5p holds most of the states is −5.33 eV, with no empty range between that and the next filled states."]}, "run_times": {"this_property": ["Our DFT code, r²SCAN single point with density of states (10 atoms, 5×5×5 k-mesh, 11×11×11 k-mesh for the density of states): 7 s on 16 vCPUs (Intel Xeon)."]}}